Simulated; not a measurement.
{"formula": "Ag5Au2Al", "space_group": "Pbam", "property": "optical response and colour of a metal", "method": {"name": "r²SCAN", "program": "dft", "known_error": "In our tests on 21 metals, its reflectance near 633 nm missed the measured one by 4 percentage points in the median, but by 19 to 28 in copper, TiN and AuAl₂, and in an earlier test by 38 in VN."}, "notes": ["The spectrum is that of independent particles, without local fields or spin–orbit coupling. The free electrons' damping isn't calculated, but taken as 0.1 eV. The transitions between bands are smeared by 0.1 eV, and their lifetimes, which would smooth peaks and dips, are left out.", "A reflectance is a flat surface's at normal incidence, and the colour is that of its mirror reflection in daylight. They and ε are means over polarisations. The film is free-standing and has that mean ε, and the sunlight is AM1.5G. The sphere is far smaller than the wavelength, and a value for a range is a mean over photon energy.", "r²SCAN puts the filled d bands of Ag and Au too high, so any transitions from them begin too low, in a true metal by some tenths of an eV.", "The lowest plasmon is taken as the first energy at which ε₁ rises through zero with an ε₂ under 2, or under 5 if that zero is sharp."], "values": {"unscreened_plasma_energy_of_free_electrons_eV": 6.93, "least_unscreened_plasma_energy_over_polarisations_eV": 6.44, "polarisation_of_plasmon_and_onset": "along c", "lowest_plasmon_eV": null, "interband_onset_eV": null, "reflectance_percent": {"450 nm": 76, "550 nm": 80, "633 nm": 82, "650 nm": 82}, "permittivity_at_633_nm": {"ε1": -18, "ε2": 8.8}, "interband_ε2": {"0.5 eV": 124, "0.75 eV": 52, "1 eV": 26, "1.25 eV": 12, "1.5 eV": 7.6, "2 eV": 7.8, "3 eV": 2.9, "5 eV": 4.2}, "plasmonic_quality_−ε1/ε2_at_633_nm": 2.0, "colour_CIELAB": {"L*": 92, "a*": 0, "b*": 4, "C*": 4}, "sunlight_absorbed_by_an_opaque_piece_percent": 16, "daylight_through_a_10_nm_film_percent": 38, "width_of_hyperbolic_range_eV": 0.0, "absorption_of_a_small_sphere_in_water_um2_per_um3": {"400 to 700 nm": 28, "700 to 1350 nm": 1.4}, "mean_interband_ε2_from_800_to_2500_nm": 35}, "structure": {"cell": {"a": 5.823, "b": 11.634, "c": 4.017}, "sites": [["Ag", "2a", 0, 0, 0], ["Ag", "4g", 0.0335, 0.2533, 0], ["Ag", "4h", 0.2192, 0.8694, 0.5], ["Au", "4h", 0.2143, 0.6136, 0.5], ["Al", "2c", 0, 0.5, 0]], "relaxed_in": "r²SCAN", "starting_structure": "a calculated one from the Alexandria database"}, "ground_state": {"method": "r²SCAN", "program": "dft", "energy_above_hull_meV_per_atom": 32, "magnetic_order": "none"}, "notes_on_the_results": {"notes": ["The free electrons' plasma energy is 6.93 eV (6.4 along a, 6.7 along b and 7.6 along c). The plasmon is given for light polarised along c, where the crystal conducts best. That polarisation's ε₁ first rises through zero at 6.64 eV, but with an ε₂ of 2.9 that is too damped to count as a plasmon. With such a loss a zero counts only if its width is under a fifth of its energy, and this one's width is more than that energy. That polarisation has no plasmon up to 22 eV.", "Up to 8 eV, the mean ε₂ of the transitions between bands has a local peak of 5.2 at 4.0 eV. For light polarised along c, the ε₂ of the transitions between bands is already over 1 at 0.3 eV, the lowest energy that is looked at, so no onset is given.", "At 633 nm, depending on the polarisation, it reflects 81% along a, 81% along b and 84% along c, a contrast of 3 points.", "Between 0.5 and 5 eV, a small sphere of it in water absorbs with its most prominent peak at 3.12 eV, where its cross-section for each volume is 103 μm² per μm³ and ε is −3.4 + 3.0i for the polarisation that absorbs most. The sphere's plasmon needs ε₁ near −3.5 and a small ε₂.", "From 6.48 eV to 6.88 eV, ε₁ is negative for one polarisation and positive for another. But to count as hyperbolic it has to be larger in size than ε₂ in both, and no such range is 0.05 eV wide. Within that stretch it comes nearest at 6.73 eV, where ε is 0.09 + 2.9i along a, −0.09 + 2.9i along b and 0.06 + 2.8i along c."]}, "run_times": {"this_property": ["r²SCAN single point with independent-particle optics (16 atoms, 216 k-points, 219 bands, k·p interpolation between the k-points): 9.7 min on 4 vCPUs (Intel Xeon)."]}}